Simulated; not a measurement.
{"formula": "Ag2SiS3", "space_group": "Cmc2_1", "property": "piezoelectric response", "method": {"name": "r²SCAN, from the Berry phases and stresses of strained cells, the Born charges and the vibrations at Γ, at 0 K", "program": "dft", "known_error": "In our tests of r²SCAN on three crystals like wurtzite, d₃₃ was 2 to 20% from the measured one, and a soft crystal's coefficients, or those whose electrons' and atoms' parts largely cancel, can be much further off."}, "notes": ["The coefficients are the independent ones of one domain, in Voigt's notation, with x along a and y in the plane of a and b. e is for a held strain, and d for a free crystal.", "The remaining notes are on the crystal's structure and ground state.", "r²SCAN puts Cu's and Ag's filled d levels too high, so such a compound's gap is typically 0.6 to 1.1 eV too narrow, and can close."], "caution": "The crystal's structure or ground state is in some doubt; see the notes after the results.", "structure": {"cell": {"a": 11.546, "b": 7.055, "c": 6.28}, "sites": [["Ag", "8b", 0.1482, 0.1353, 0], ["Si", "4a", 0, 0.3463, 0.472], ["S", "4a", 0, 0.3707, 0.8288], ["S", "8b", 0.1537, 0.2077, 0.3953]], "relaxed_in": "r²SCAN", "starting_structure": "a calculated one from the Open Quantum Materials Database"}, "values": {"largest_longitudinal_e_C_per_m2": 0.25, "largest_longitudinal_d_pC_per_N": 7.8, "largest_shear_d_pC_per_N": 21.3, "size_of_hydrostatic_d_pC_per_N": 2.4, "largest_longitudinal_g_mV_m_per_N": 94.3, "largest_thickness_coupling_k2_percent": 1.1, "largest_shear_thickness_coupling_k2_percent": 6.2, "largest_clamped_film_e31f_C_per_m2": 0.35, "largest_harvesting_figure_GPa": 1.6, "e_C_per_m2": {"e15": -0.23, "e24": -0.23, "e31": -0.21, "e32": -0.12, "e33": 0.04}, "d_pC_per_N": {"d15": -14.1, "d24": -21.3, "d31": -4.7, "d32": -0.2, "d33": 2.5}, "elastic_constants_GPa": {"C11": 61.6, "C12": 51.6, "C13": 38.1, "C22": 92.1, "C23": 55.4, "C33": 92.0, "C44": 11.0, "C55": 16.2, "C66": 15.0}}, "ground_state": {"method": "r²SCAN", "program": "dft", "energy_above_hull_meV_per_atom": 12, "magnetic_order": "none"}, "notes_on_the_results": {"notes": ["The longitudinal e is largest in size along (x, y, z) = (0.83, 0.00, 0.56), at −0.25 C/m². Of that, +0.17 comes from the electrons with the atoms held, and −0.42 from the atoms' shifts.", "A plate's most nearly longitudinal thickness vibration has a coupling k² of up to 1.1%, with the plate's normal along (x, y, z) = (0.86, 0.00, 0.51). Along it, the static permittivity with the cell held is 9.6, and the stiffness against stretching is 67 GPa. A shear thickness vibration's k² is up to 6.2%, with the normal along b. Its motion is along (x, y, z) = (0.00, 0.00, 1.00), with an e of 0.23 C/m² in size and a stiffness at zero field of 11.0 GPa. The static permittivity along that normal is 8.6.", "In a film that its substrate holds in the plane, the transverse coefficient e₃₁,f, which is the charge on its faces for a stretch in the plane, is up to 0.35 C/m² in size, with the film's normal along (x, y, z) = (0.00, 0.89, 0.46). With that normal, e₃₁,f is +0.35 C/m² for a stretch along (x, y, z) = (0.00, −0.46, 0.89), against 0.00 for one across that. Of the +0.35, −0.60 comes from the electrons with the atoms held, and +0.95 from the atoms' shifts. The harvesting figure e₃₁,f²/ε is up to 1.6 GPa, with the normal along (x, y, z) = (0.00, 0.89, 0.46), where the film's relative permittivity is 9.0.", "In size, the largest longitudinal d is 7.8 pC/N, along (x, y, z) = (0.00, 0.84, 0.54). The largest voltage coefficient g of a plate with electrodes on its faces, which is d over the free crystal's permittivity, both along its normal, is 94.3 mV m/N, along (x, y, z) = (0.00, 0.84, 0.54). The largest shear coefficient of any cut is 21.3 pC/N in size, with the field along b, and the shear in a plane that contains the field. The hydrostatic coefficient, which is the polarisation that an equal pressure on all sides gives, is 2.4 pC/N in size. For a field along the polar axis, in whichever sense gives the larger result, the least of the three principal strain coefficients is −2.5 pC/N.", "The remaining notes are on the crystal's structure and ground state.", "Another structure of this formula, one from the Materials Project in space group P2_1/c, lies 9 meV per atom below the crystal."]}, "run_times": {"this_property": ["r²SCAN DFPT Γ-point phonons, permittivity and Born charges with their ground state (12 atoms, 72 k-points, further k-points of its own for the field's response): 58 s on 16 vCPUs (AMD EPYC).", "r²SCAN single point with Berry-phase polarisation, 7 runs (12 atoms, 4×4×4 k-mesh): 27 to 38 s each on 4 vCPUs (AMD EPYC), summing to 3.9 min.", "Together these used 31 vCPU-minutes."]}}